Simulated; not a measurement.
{"material": "P-1 HfZrO₄(001) on Fm-3m Cu(100)", "what": "A dielectric film's permittivity, and the inverse capacitance of its ideal interface, calculated in r²SCAN+rVV10", "check_against_measurements": "The interface capacitance from this method failed its check against measurements, so it is only an ideal, abrupt interface's and shouldn't be taken for a real device's. On six measured capacitors it did worse than guessing, being about 60 m²/F too low for two of amorphous Al₂O₃, for which sapphire stood in, and from 7 too low to 9 too high for the others. The permittivities were far better than guessing, but also missed the bars that were set beforehand: the static one through a few crystals with soft modes, and the electronic one narrowly.", "cell": {"method": "Both lattices are from r²SCAN+rVV10 in VASP, and the electrode is strained to fit the film. This is the pair's smallest fit, whose faces needn't be those that would grow. The learned potential PET-MAD, with D3's dispersion, relaxed 32 placings and chose the endings and how the two lie. r²SCAN+rVV10 in our DFT code then relaxed the stack to 0.01 eV/Å, within any symmetry that it nearly had, and with the electrode's last 3 Å held where that potential left it. The DFT runs have no spin. It wasn't searched for unstable modes, and nothing tests whether the two would react.", "film": {"bulk_lattice_lengths_A": [5.118, 5.194, 5.295], "atoms": 60, "thickness_between_outer_atoms_A": 25.7, "plane_at_the_interface_before_relaxing": "1 O"}, "electrode": {"bulk_lattice_lengths_A": [3.569, 3.569, 3.569], "atoms": 24, "thickness_between_outer_atoms_A": 8.7, "plane_at_the_interface_before_relaxing": "4 Cu", "strain_in_the_plane": "+2.9% and +1.4%"}, "shortest_distance_across": "2.02 Å, from the electrode's Cu to the film's O"}, "warnings": ["The film is one ordered cell that stands in for an alloy, and its face is named on that cell's axes."], "definitions": "The permittivity is along the film's normal. For a film of thickness t, 1/C per area is t/(ε ε₀) plus this one interface's inverse capacitance, and a capacitor's other interface adds its own. t counts from where the film would begin if all its atoms had the density of its middle, and each Å by which that plane is moved into the film adds 11.29/ε m²/F. A negative value only means that the film acts thinner than t. The added oxide thickness is the same quantity in Å of SiO₂. The electrode's imperfect screening is included. A small part of that, the Fermi level's rise within its bands, was worked out from its levels outside the program. Here t counts from 1.22 Å above the electrode's highest atom. Our DFT code's own output counts t from the input's dielectric_boundary, midway between the two sides, and lacks that small part, so it prints another value.", "with_relaxed_ions": {"method": "r²SCAN+rVV10, on 5×5 k-points with 0.15 eV of Gaussian smearing. A charged sheet over the film draws in 3×10¹² electrons per cm², and the values come from a straight line through the potential's change in the film. The ions relax in its field, at 0 K, with the film free along its normal and in shear but clamped in its plane. Constant forces cancel those that the first relaxation left.", "program": "Our DFT code (PAW, 500 eV)", "known_error": "The permittivity was a median of 4% from measurements at room temperature, on 39 crystals, but four of the five measured above 30 came out 18 to 110% too high. The inverse capacitance failed its check, and in trials on about 40 stacks a thicker film, a tighter relaxation or an electrode's finer k-mesh moved it by up to 0.8 m²/F, but for one that then fell into another structure.", "errors_from_the_lines_bend_and_any_leak_alone": {"permittivity": 0.05, "inverse_capacitance_m2_per_F": 0.03}, "static_permittivity": 15.3, "inverse_interface_capacitance_m2_per_F": 0.6, "added_oxide_thickness_A": 0.2}, "with_frozen_ions": {"method": "r²SCAN+rVV10, on 5×5 k-points with 0.15 eV of Gaussian smearing. A charged sheet over the film draws in 3×10¹² electrons per cm², and the values come from a straight line through the potential's change in the film. The ions are frozen.", "program": "Our DFT code (PAW, 500 eV)", "known_error": "The permittivity was 5% too high on average, against 36 measured crystals. This inverse capacitance wasn't compared with measurements. A k-mesh twice as fine moved it by up to 0.3 m²/F on ten electrodes. VASP repeated it within 0.5 on five of the six stacks that had a value in both codes.", "errors_from_the_lines_bend_and_any_leak_alone": {"permittivity": 0.007, "inverse_capacitance_m2_per_F": 0.06}, "electronic_permittivity": 4.52, "inverse_interface_capacitance_m2_per_F": -0.2, "added_oxide_thickness_A": -0.1}, "bulk_crystal": {"method": "The dielectric response of the film's bulk crystal in r²SCAN+rVV10, along the film's normal, at 0 K and in a fixed cell", "program": "our DFT code", "known_error": "Against measurements, the electronic value was 5% too high on average (41 crystals). The static one was a median of 5% off (43), but up to 60% too high where a mode is soft, and over three times too high in rutile.", "pressure_at_this_lattice_GPa": -0.1, "static_permittivity": 15.5, "electronic_permittivity": 4.53}, "structure": {"about": "As relaxed above. The first 60 atoms are the film's.", "cell_in_the_plane_A": [[5.118, 0.0], [0.012, 5.194]], "symbols": "O O Zr Hf O O O O Hf Zr O O O O Zr Hf O O O O Hf Zr O O O O Zr Hf O O O O Hf Zr O O O O Zr Hf O O O O Hf Zr O O O O Zr Hf O O O O Hf Zr O O Cu Cu Cu Cu Cu Cu Cu Cu Cu Cu Cu Cu Cu Cu Cu Cu Cu Cu Cu Cu Cu Cu Cu Cu", "positions_A": "3.59 3.64 41.79; 0.75 1.00 41.45; 2.35 4.93 40.90; 4.72 2.40 40.62; 1.12 3.61 40.13; 3.14 1.29 39.73; 3.51 3.93 39.22; 0.35 1.64 38.70; 2.03 2.78 38.31; 4.28 0.19 37.94; 0.83 4.22 37.55; 2.69 1.28 36.98; 3.16 3.79 36.65; 5.01 0.87 36.02; 1.61 4.92 35.69; 3.83 2.34 35.28; 0.41 3.44 34.96; 2.26 1.24 34.31; 2.75 3.88 34.05; 4.59 1.68 33.37; 1.19 2.77 33.08; 3.40 0.17 32.66; 0.02 4.27 32.37; 1.82 1.29 31.68; 2.33 3.79 31.44; 4.13 0.81 30.73; 0.75 4.92 30.46; 2.96 2.33 30.03; 4.70 3.39 29.76; 1.40 1.21 29.06; 1.89 3.87 28.83; 3.71 1.69 28.12; 0.33 2.75 27.85; 2.54 0.16 27.43; 4.29 4.28 27.17; 0.96 1.29 26.44; 1.47 3.78 26.22; 3.26 0.78 25.50; 5.01 4.91 25.24; 2.10 2.31 24.81; 3.84 3.37 24.55; 0.54 1.20 23.84; 1.03 3.85 23.60; 2.85 1.68 22.90; 4.58 2.74 22.63; 1.68 0.15 22.21; 3.44 4.27 21.94; 0.11 1.28 21.24; 0.61 3.78 20.96; 2.42 0.78 20.30; 4.15 4.89 19.99; 1.24 2.29 19.60; 2.99 3.35 19.32; 4.84 1.15 18.66; 0.21 3.79 18.24; 2.06 1.58 17.72; 3.71 2.68 17.39; 0.93 0.12 16.98; 2.71 4.24 16.65; 4.66 1.43 16.11; 4.46 0.18 6.00; 3.18 1.48 7.66; 4.47 0.18 9.39; 3.19 1.48 11.08; 4.43 0.17 12.80; 3.21 1.49 14.55; 1.90 0.18 6.00; 0.62 1.48 7.66; 1.89 0.19 9.39; 0.62 1.49 11.13; 1.94 0.19 12.83; 0.70 1.49 14.46; 4.46 2.78 6.00; 3.19 4.08 7.66; 4.47 2.78 9.39; 3.18 4.08 11.09; 4.43 2.80 12.82; 3.15 4.09 14.66; 1.91 2.78 6.00; 0.63 4.08 7.66; 1.90 2.77 9.38; 0.64 4.08 11.11; 1.95 2.78 12.83; 0.60 4.08 14.43"}, "run_times": ["structure search with the learned potential PET-MAD and D3 (84 atoms): 150 s on 16 vCPUs (Intel Xeon).", "r²SCAN+rVV10 relaxation of the stack in our DFT code (84 atoms): 501 s on 16 vCPUs (AMD EPYC).", "r²SCAN+rVV10 gating of the stack with frozen ions in our DFT code (84 atoms): 664 s on 16 vCPUs (AMD EPYC).", "r²SCAN+rVV10 gating of the stack with relaxed ions in our DFT code (84 atoms): 2,888 s on 32 vCPUs (AMD EPYC).", "r²SCAN+rVV10 dielectric response of the bulk crystal in our DFT code (12 atoms): 99 s on 16 vCPUs (AMD EPYC)."]}